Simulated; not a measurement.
{"formula": "La3Au3Sb4", "space_group": "I-43d", "property": "effective masses", "method": {"name": "r²SCAN+rVV10 without spin–orbit coupling or phonons, as the bare bands' conductivity masses, averaged over each edge's carriers at 300 K", "program": "The DFT code and BoltzTraP2 26.3.1", "known_error": "In our tests against HSE06 with spin–orbit coupling, r²SCAN's mean masses were 8% off for the electrons of 12 semiconductors and 13% off for the holes of nine, which were mostly too light."}, "notes": ["The distance to the next band is the least at one k-point, among the states within 0.1 eV of the edge.", "Spin–orbit coupling on its heavy atoms can change the masses markedly.", "Spin–orbit coupling splits a degenerate valence top, and in our tests on nine cubic crystals made the holes' density-of-states mass 1.8 times lighter.", "Coordinates of k are in the reciprocal axes of the conventional cell.", "The remaining notes are on the crystal's structure and ground state.", "Without spin–orbit coupling, a narrow gap in r²SCAN+rVV10 of a compound of Sb, Te, Hg or Tl can be too wide as well as too narrow.", "With spin–orbit coupling a gap in r²SCAN+rVV10 is usually too narrow, so it needn't be nearer the real one than the gap without."], "caution": "The crystal's structure or ground state is in some doubt; see the notes after the results.", "values": {"electron_mass_mₑ": 0.34, "electron_density_of_states_mass_mₑ": 0.52, "effective_density_of_conduction_states_at_300_K_per_cm3": 9.5e+18, "conduction_bottom_at": "Γ", "distance_to_the_next_conduction_band_eV": 0.0, "hole_mass_mₑ": 1.4, "hole_density_of_states_mass_mₑ": 6.3, "effective_density_of_valence_states_at_300_K_per_cm3": 3.9e+20, "valence_top_at": "near k = (0.34, 0, 0)", "distance_to_the_next_valence_band_eV": 0.0}, "structure": {"cell": {"a": 10.158}, "sites": [["La", "12a", 0.375, 0, 0.25], ["Au", "12b", 0.875, 0, 0.25], ["Sb", "16c", 0.0846, 0.0846, 0.0846]], "relaxed_in": "r²SCAN+rVV10", "starting_structure": "a calculated one from the Materials Project"}, "ground_state": {"method": "r²SCAN+rVV10", "program": "dft", "energy_above_hull_meV_per_atom": 0, "magnetic_order": "none"}, "notes_on_the_results": {"notes": ["Two bands meet at the conduction bottom.", "Two bands meet at the valence top.", "The remaining notes are on the crystal's structure and ground state.", "The ground state's band edges weren't searched for again with spin–orbit coupling, so its gap with that may be too wide."]}, "run_times": {"this_property": ["r²SCAN+rVV10 single point with band energies, 6 runs (20 atoms, 4×4×4 k-mesh): from 15 s (bands at 10 k-points) to 2.5 min (bands at 320 k-points) on 16 vCPUs (AMD EPYC), summing to 9.2 min.", "r²SCAN+rVV10 single point with band energies (20 atoms, 4×4×4 k-mesh, bands at 1 k-point): 30 s on 4 vCPUs (AMD EPYC).", "BoltzTraP2, band interpolation and Boltzmann transport (20 atoms, 7 bands, 461 irreducible k-points): 7 s on 4 vCPUs (AMD EPYC).", "Together these used 2.5 vCPU-hours."]}}